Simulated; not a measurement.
{"material": "Cmcm ZrSi₂(021) on I4/mcm CuAl₂(110)", "family": "joints between two conductors", "design": {"substrate": "CuAl2", "film": "ZrSi2", "fit": 1}, "method": "One abrupt interface between two stoichiometric slabs in vacuum, at 0 K, with the film strained to the substrate. Indices are on the axes of each space group's standard setting. Each crystal was relaxed beforehand in r²SCAN+rVV10 in VASP. The learned potential PET-MAD ranked its faces and endings, and with D3 chose the arrangement, and but for magnetic metals and some other magnets set the film's thinning and inner displacements and each slab's far face, which DFT holds as they are. r²SCAN+rVV10 in our DFT code (PAW, 480 eV, dipole correction) relaxed up to 6 Å on each side of the interface, and the same atoms of each slab alone, for up to three pairs of endings. The values are those of the pair with the highest work of separation less the cost of its two cuts, which is the potential's less what the bare slabs gain in DFT.", "check_against_measurements": {"summary": "The works were compared with published values for 30 pairs. The 6 pairs of solid elements, whose values rest on estimated surface energies, were 0.27 J/m² off (root mean square), but the 24 of a metal on a carbide, nitride or boride, mostly measured as liquid drops and then raised by 28% (the median by which the solid metals' calculated surface energies exceed their liquids' measured surface tensions), were 1.3 J/m² too high on average, and their differences hardly beat predicting none (1.15 against 1.26 J/m²). The work functions of 41 faces, nearly all of elements, were 0.31 eV off, and 0.11 eV too low on average. Works between other compounds, and the distance, are unchecked. About a fifth of the library was added after this comparison: most of its magnets, ordered alloys and semimetals, every crystal of over 24 atoms, and those with Pr, Nd or a noble gas.", "properties": {"work of separation": {"bar": "missed, with an error in a change of 1.18 J/m², against a bar of 0.45 and 1.44 for predicting no change", "least_change_taken_as_resolved": "1.45 J/m²"}, "contact potential": {"bar": "missed, with an error in a change of 0.41 eV, against a bar of 0.30 and 0.82 for predicting no change", "least_change_taken_as_resolved": "0.45 eV"}}}, "warnings": ["Nothing tests how far the two crystals would react in time, or whether this interface could be grown. Other faces, endings or oxygen contents can give very different values."], "substrate": {"formula": "CuAl2", "space_group": "I4/mcm", "lattice_lengths_A": [5.99, 5.99, 4.791], "face": "(110)", "cells_in_the_ending": 1, "outer_planes_before_relaxing": "Al₂, Al at 1.3 Å, Cu₂ at 2.1 Å, Al at 2.9 Å", "on_the_relaxed_bare_face": "each element's outermost atom lies at a depth of 0.0 Å for Al and 2.1 Å for Cu", "bare_work_function_eV": 4.51}, "film": {"formula": "ZrSi2", "space_group": "Cmcm", "lattice_lengths_A": [3.682, 14.811, 3.664], "face": "(021)", "cells_in_the_ending": 1, "outer_planes_before_relaxing": "Si, Si at 0.3 Å, Zr₂ at 1.2 Å, Si at 2.0 Å", "on_the_relaxed_bare_face": "each element's outermost atom lies at a depth of 0.0 Å for Si and 1.1 Å for Zr", "note": "The lattice lengths are the unstrained crystal's, and the bare levels the strained film's.", "bare_work_function_eV": 4.88}, "fit": "4 cells of ZrSi₂(021) on 6 of CuAl₂(110), with [3-12] along [1-1-1], in 121.8 Å² and 204 atoms; the film is strained by +3.0% and −2.9% in the plane and +0.3% along its normal", "values": {"work_of_separation_J_per_m2": 2.15, "shortest_distance_across_A": 2.37, "contact_potential_eV": 0.37}, "standard_errors": {}, "definitions": {"work_of_separation_J_per_m2": "The energy to part the interface into two relaxed slabs, with the film still strained.", "shortest_distance_across_A": "The shortest distance between an atom of the substrate and one of the film.", "contact_potential_eV": "The film's work function less the substrate's, on the bare faces that join."}, "search": ["the learned potential PET-MAD, with D3's dispersion, relaxed 32 placings of 2 pairs of endings, and has a work of separation of 2.48 J/m² for this one", "CuAl₂ ends, before relaxing and in one cell of its face, in Al₂, Al at 1.3 Å, Cu₂ at 2.1 Å, Al at 2.9 Å", "ZrSi₂ ends, before relaxing and in one cell of its face, in Si, Si at 0.3 Å, Zr₂ at 1.2 Å, Si at 2.0 Å"], "other_endings": ["in the same DFT with CuAl₂ ending in Al, Cu₂ at 0.8 Å, Al at 1.5 Å, Al₂ at 2.9 Å, which ranks 0.10 J/m² behind: contact potential +0.41 eV and work of separation 2.05 J/m², with a bare work function of 4.47 eV for CuAl₂ and Si–Cu nearest across (its joined cell's furthest atom, of Cu, moved 0.62 Å)"], "bonding": "shortest distance across 2.37 Å (Si–Al, the film's atom first); contacts within 1.17 times their covalent radii and 0.7 Å of both atoms' shortest: Si–Al 10.7 per nm² at 2.37–2.70 Å, Zr–Al 10.7 per nm² at 2.82–3.11 Å", "structure": {"cell_A": [[-4.791, 8.471, 0.0], [-11.978, -4.236, 0.0], [0.0, 0.0, 38.4]], "symbols": "Al Cu Cu Al Al Al Al Cu Cu Al Al Al Al Cu Cu Al Al Al Al Cu Cu Al Al Al Al Cu Cu Al Al Al Al Cu Cu Al Al Al Al Cu Cu Al Al Al Al Cu Cu Al Al Al Al Cu Cu Al Al Al Al Cu Cu Al Al Al Al Cu Cu Al Al Al Al Cu Cu Al Al Al Al Cu Cu Al Al Al Al Cu Cu Al Al Al Al Cu Cu Al Al Al Al Cu Cu Al Al Al Al Cu Cu Al Al Al Al Cu Cu Al Al Al Si Si Zr Zr Si Si Si Si Zr Zr Si Si Si Si Zr Zr Si Si Si Si Zr Zr Si Si Si Si Zr Zr Si Si Si Si Zr Zr Si Si Si Si Zr Zr Si Si Si Si Zr Zr Si Si Si Si Zr Zr Si Si Si Si Zr Zr Si Si Si Si Zr Zr Si Si Si Si Zr Zr Si Si Si Si Zr Zr Si Si Si Si Zr Zr Si Si Si Si Zr Zr Si Si Si Si Zr Zr Si Si", "substrate_atoms": 108, "positions_from_the_learned_potential_A": [[-7.19, 6.36, 6.94], [-3.59, 0.0, 7.38], [-1.2, 0.0, 7.38], [-9.58, 6.35, 8.09], [-2.4, -0.75, 9.48], [-7.19, 4.99, 9.48], [-9.58, 6.35, 10.82], [-1.2, 0.0, 11.57], [-3.59, -0.0, 11.57], [-7.19, 6.35, 12.34], [-4.79, -0.82, 13.62], [-9.61, 4.96, 13.7], [-7.18, 6.3, 15.01], [-3.56, -0.02, 15.64], [-1.18, 0.02, 15.76], [-9.56, 6.35, 16.54], [-7.2, 7.48, 17.62], [-7.1, 4.82, 17.88], [-4.79, 2.12, 6.94], [-5.99, 4.24, 7.38], [-3.59, 4.24, 7.38], [-7.19, 2.12, 8.09], [-4.79, 3.49, 9.48], [-4.79, 0.75, 9.48], [-7.19, 2.12, 10.82], [-3.59, 4.24, 11.57], [-5.99, 4.24, 11.57], [-4.79, 2.12, 12.34], [-7.2, 3.46, 13.67], [-7.19, 0.78, 13.65], [-4.76, 2.11, 14.99], [-5.97, 4.18, 15.8], [-3.61, 4.24, 15.76], [-7.16, 2.07, 16.51], [-4.63, 3.39, 17.92], [-4.6, 0.76, 17.66], [-14.38, 2.12, 6.94], [-15.57, 4.24, 7.38], [-13.18, 4.24, 7.38], [-4.79, 6.35, 8.09], [-14.38, 3.49, 9.48], [-14.37, 0.75, 9.48], [-4.79, 6.35, 10.82], [-13.18, 4.24, 11.57], [-15.57, 4.24, 11.57], [-14.37, 2.12, 12.34], [-4.78, 7.7, 13.67], [-4.81, 5.01, 13.68], [-14.39, 2.15, 15.05], [-15.61, 4.29, 15.77], [-13.2, 4.22, 15.83], [-4.83, 6.37, 16.6], [-14.57, 3.67, 17.83], [-14.66, 0.98, 17.81], [-11.98, -2.11, 6.94], [-13.18, 0.0, 7.38], [-10.78, 0.0, 7.38], [-2.4, 2.12, 8.09], [-11.98, -0.75, 9.48], [-11.98, -3.48, 9.48], [-2.4, 2.12, 10.82], [-10.78, -0.0, 11.57], [-13.18, 0.0, 11.57], [-11.98, -2.12, 12.34], [-2.39, 3.5, 13.67], [-2.37, 0.8, 13.63], [-11.99, -2.09, 14.99], [-13.2, 0.04, 15.8], [-10.76, 0.02, 15.77], [-2.38, 2.11, 16.5], [-11.92, -0.93, 17.68], [-12.26, -3.62, 18.15], [-9.59, 2.12, 6.94], [-10.78, 4.24, 7.38], [-8.38, 4.24, 7.38], [-11.98, 2.12, 8.09], [-9.58, 3.49, 9.48], [-9.58, 0.75, 9.48], [-11.98, 2.12, 10.82], [-8.38, 4.24, 11.57], [-10.78, 4.24, 11.57], [-9.58, 2.12, 12.34], [-11.98, 3.5, 13.72], [-11.98, 0.79, 13.68], [-9.62, 2.13, 15.04], [-10.8, 4.22, 15.99], [-8.39, 4.22, 15.77], [-12.01, 2.09, 16.69], [-9.3, 3.29, 17.89], [-9.42, 0.66, 17.79], [-7.19, -2.11, 6.94], [-8.39, 0.0, 7.38], [-5.99, 0.0, 7.38], [-9.58, -2.12, 8.09], [-7.19, -0.75, 9.48], [-11.98, 4.99, 9.48], [-9.58, -2.12, 10.82], [-5.99, -0.0, 11.57], [-8.38, 0.0, 11.57], [-7.19, -2.12, 12.34], [-9.59, -0.77, 13.66], [-14.37, 5.01, 13.68], [-7.16, -2.16, 15.04], [-8.34, -0.05, 15.74], [-5.96, -0.01, 15.7], [-9.62, -2.09, 16.52], [-6.9, -0.62, 17.89], [-12.37, 5.29, 17.86], [-7.1, 4.07, 31.46], [-3.57, 2.39, 31.0], [-9.6, 3.3, 30.38], [-6.37, 1.69, 30.22], [-3.88, 0.49, 29.51], [-7.28, 4.16, 29.14], [-5.29, 3.21, 28.2], [-10.57, 3.77, 27.78], [-8.13, 2.56, 27.12], [-4.83, 0.94, 26.85], [-8.96, 5.02, 26.17], [-5.85, 3.45, 25.84], [-3.86, 2.5, 24.87], [-9.13, 3.04, 24.54], [-6.67, 1.83, 23.84], [-9.96, 5.53, 23.6], [-7.49, 4.32, 22.94], [-4.41, 2.72, 22.52], [-10.75, 3.88, 21.69], [-7.69, 2.31, 21.27], [-5.18, 1.09, 20.48], [-8.53, 4.78, 20.41], [-6.11, 3.61, 19.88], [-2.67, 1.93, 19.11], [-5.31, 7.25, 31.46], [-13.75, 1.33, 31.0], [-7.81, 6.48, 30.38], [-4.57, 4.86, 30.22], [-2.08, 3.67, 29.51], [-5.48, 7.33, 29.14], [-15.47, 2.15, 28.2], [-8.77, 6.95, 27.78], [-6.33, 5.74, 27.12], [-3.04, 4.12, 26.85], [-2.38, -0.27, 26.17], [-4.06, 6.62, 25.84], [-14.04, 1.44, 24.87], [-7.34, 6.22, 24.54], [-4.86, 5.01, 23.85], [-3.38, 0.22, 23.58], [-5.69, 7.49, 22.92], [-14.58, 1.67, 22.52], [-4.24, -1.36, 21.54], [-5.85, 5.53, 21.27], [-3.35, 4.26, 20.52], [-1.92, -0.51, 20.36], [-4.27, 6.74, 19.54], [-12.73, 0.85, 19.26], [-8.9, 0.89, 31.46], [-5.37, -0.79, 31.0], [-11.4, 0.12, 30.38], [-8.17, -1.49, 30.22], [-10.47, 5.78, 29.51], [-9.08, 0.98, 29.14], [-7.08, 0.03, 28.2], [-12.37, 0.6, 27.78], [-9.93, -0.62, 27.12], [-6.63, -2.24, 26.85], [-10.76, 1.85, 26.17], [-7.65, 0.27, 25.84], [-5.65, -0.67, 24.87], [-10.93, -0.13, 24.54], [-8.46, -1.35, 23.84], [-11.78, 2.32, 23.6], [-9.32, 1.1, 22.93], [-6.2, -0.44, 22.52], [-12.59, 0.7, 21.6], [-9.49, -0.91, 21.25], [-6.97, -2.1, 20.55], [-10.31, 1.61, 20.37], [-7.95, 0.37, 19.87], [-4.52, -1.38, 19.12], [-10.7, -2.28, 31.46], [-11.96, 4.51, 31.0], [-1.22, 1.18, 30.38], [-14.75, 3.81, 30.22], [-12.26, 2.61, 29.51], [-10.87, -2.2, 29.14], [-13.67, 5.32, 28.2], [-2.19, 1.66, 27.78], [-11.72, -3.79, 27.12], [-13.22, 3.06, 26.85], [-12.56, -1.33, 26.17], [-9.45, -2.91, 25.84], [-12.24, 4.62, 24.87], [-0.75, 0.92, 24.54], [-15.04, 3.94, 23.85], [-13.57, -0.86, 23.58], [-11.12, -2.09, 22.93], [-12.79, 4.84, 22.53], [-2.45, 1.79, 21.54], [-16.02, 4.39, 21.22], [-13.55, 3.21, 20.53], [-12.12, -1.63, 20.38], [-9.71, -2.78, 19.57], [-11.06, 4.0, 19.4]], "relaxed_positions_A": [[-7.19, 6.36, 6.94], [-3.59, 0.0, 7.38], [-1.2, 0.0, 7.38], [-9.58, 6.35, 8.09], [-2.4, -0.75, 9.48], [-7.19, 4.99, 9.48], [-9.58, 6.35, 10.82], [-1.2, 0.0, 11.57], [-3.59, 0.0, 11.57], [-7.19, 6.35, 12.34], [-4.79, -0.81, 13.63], [-9.6, 4.96, 13.69], [-7.18, 6.31, 15.02], [-3.57, -0.04, 15.67], [-1.18, 0.01, 15.76], [-9.56, 6.34, 16.61], [-7.19, 7.5, 17.67], [-7.1, 4.84, 17.86], [-4.79, 2.12, 6.94], [-5.99, 4.24, 7.38], [-3.59, 4.24, 7.38], [-7.19, 2.12, 8.09], [-4.79, 3.49, 9.48], [-4.79, 0.75, 9.48], [-7.19, 2.12, 10.82], [-3.59, 4.24, 11.57], [-5.99, 4.24, 11.57], [-4.79, 2.12, 12.34], [-7.2, 3.44, 13.66], [-7.19, 0.75, 13.65], [-4.79, 2.09, 14.99], [-5.98, 4.16, 15.78], [-3.62, 4.21, 15.75], [-7.2, 2.06, 16.43], [-4.65, 3.37, 17.93], [-4.66, 0.74, 17.68], [-14.38, 2.12, 6.94], [-15.57, 4.24, 7.38], [-13.18, 4.24, 7.38], [-4.79, 6.35, 8.09], [-14.38, 3.49, 9.48], [-14.37, 0.75, 9.48], [-4.79, 6.35, 10.82], [-13.18, 4.24, 11.57], [-15.57, 4.24, 11.57], [-14.37, 2.12, 12.34], [-4.78, 7.7, 13.67], [-4.81, 5.0, 13.67], [-14.4, 2.13, 15.05], [-15.61, 4.29, 15.79], [-13.2, 4.2, 15.81], [-4.83, 6.36, 16.6], [-14.56, 3.62, 17.86], [-14.63, 0.92, 17.79], [-11.98, -2.11, 6.94], [-13.18, 0.0, 7.38], [-10.78, 0.0, 7.38], [-2.4, 2.12, 8.09], [-11.98, -0.75, 9.48], [-11.98, -3.48, 9.48], [-2.4, 2.12, 10.82], [-10.78, 0.0, 11.57], [-13.18, 0.0, 11.57], [-11.98, -2.12, 12.34], [-2.4, 3.47, 13.65], [-2.38, 0.77, 13.63], [-11.99, -2.11, 14.98], [-13.22, 0.01, 15.76], [-10.8, -0.0, 15.76], [-2.4, 2.09, 16.53], [-12.01, -0.88, 17.68], [-12.21, -3.59, 18.15], [-9.59, 2.12, 6.94], [-10.78, 4.24, 7.38], [-8.38, 4.24, 7.38], [-11.98, 2.12, 8.09], [-9.58, 3.49, 9.48], [-9.58, 0.75, 9.48], [-11.98, 2.12, 10.82], [-8.38, 4.24, 11.57], [-10.78, 4.24, 11.57], [-9.58, 2.12, 12.34], [-11.98, 3.48, 13.7], [-12.0, 0.79, 13.66], [-9.65, 2.11, 15.03], [-10.8, 4.21, 15.97], [-8.4, 4.22, 15.75], [-12.01, 2.07, 16.71], [-9.34, 3.31, 17.87], [-9.48, 0.69, 17.79], [-7.19, -2.11, 6.94], [-8.39, 0.0, 7.38], [-5.99, 0.0, 7.38], [-9.58, -2.12, 8.09], [-7.19, -0.75, 9.48], [-11.98, 4.99, 9.48], [-9.58, -2.12, 10.82], [-5.99, 0.0, 11.57], [-8.38, 0.0, 11.57], [-7.19, -2.12, 12.34], [-9.61, -0.78, 13.65], [-14.37, 4.99, 13.68], [-7.17, -2.17, 15.04], [-8.38, -0.06, 15.72], [-5.98, -0.03, 15.71], [-9.63, -2.1, 16.55], [-7.02, -0.68, 17.84], [-12.36, 5.22, 17.87], [-7.08, 4.12, 31.52], [-3.55, 2.44, 31.06], [-9.58, 3.35, 30.44], [-6.35, 1.74, 30.28], [-3.86, 0.54, 29.57], [-7.26, 4.21, 29.2], [-5.26, 3.26, 28.26], [-10.55, 3.82, 27.85], [-8.11, 2.61, 27.18], [-4.81, 0.99, 26.91], [-8.94, 5.07, 26.24], [-5.83, 3.5, 25.9], [-3.84, 2.55, 24.93], [-9.11, 3.09, 24.6], [-6.65, 1.88, 23.89], [-9.94, 5.58, 23.64], [-7.49, 4.36, 22.98], [-4.36, 2.77, 22.58], [-10.76, 3.94, 21.73], [-7.66, 2.36, 21.27], [-5.16, 1.15, 20.53], [-8.51, 4.84, 20.45], [-6.09, 3.67, 19.89], [-2.63, 1.97, 19.14], [-5.28, 7.3, 31.52], [-13.73, 1.38, 31.06], [-7.78, 6.53, 30.44], [-4.55, 4.91, 30.28], [-2.06, 3.72, 29.57], [-5.46, 7.38, 29.2], [-15.45, 2.2, 28.26], [-8.75, 7.0, 27.85], [-6.31, 5.79, 27.18], [-3.02, 4.17, 26.91], [-2.35, -0.22, 26.24], [-4.03, 6.67, 25.9], [-14.02, 1.49, 24.93], [-7.31, 6.27, 24.6], [-4.84, 5.06, 23.9], [-3.37, 0.27, 23.62], [-5.67, 7.53, 22.96], [-14.55, 1.72, 22.58], [-4.22, -1.32, 21.58], [-5.82, 5.59, 21.29], [-3.34, 4.31, 20.57], [-1.9, -0.44, 20.41], [-4.25, 6.78, 19.56], [-12.75, 0.91, 19.29], [-8.88, 0.94, 31.52], [-5.35, -0.74, 31.06], [-11.38, 0.17, 30.44], [-8.14, -1.44, 30.28], [-10.44, 5.83, 29.57], [-9.05, 1.03, 29.2], [-7.06, 0.08, 28.26], [-12.35, 0.65, 27.85], [-9.9, -0.57, 27.18], [-6.61, -2.19, 26.91], [-10.74, 1.9, 26.24], [-7.63, 0.32, 25.9], [-5.63, -0.62, 24.93], [-10.91, -0.08, 24.6], [-8.44, -1.3, 23.9], [-11.76, 2.37, 23.65], [-9.3, 1.15, 22.97], [-6.16, -0.4, 22.59], [-12.59, 0.74, 21.64], [-9.47, -0.87, 21.27], [-6.95, -2.05, 20.62], [-10.31, 1.65, 20.41], [-7.93, 0.4, 19.85], [-4.54, -1.32, 19.18], [-10.67, -2.23, 31.52], [-11.94, 4.56, 31.06], [-1.2, 1.23, 30.44], [-14.73, 3.86, 30.28], [-12.24, 2.66, 29.57], [-10.85, -2.15, 29.2], [-13.65, 5.37, 28.26], [-2.16, 1.71, 27.85], [-11.7, -3.74, 27.18], [-13.2, 3.11, 26.91], [-12.54, -1.28, 26.24], [-9.43, -2.86, 25.9], [-12.22, 4.67, 24.93], [-0.72, 0.97, 24.6], [-15.02, 3.99, 23.92], [-13.56, -0.81, 23.63], [-11.09, -2.05, 22.96], [-12.77, 4.89, 22.6], [-2.43, 1.84, 21.59], [-16.0, 4.44, 21.27], [-13.51, 3.27, 20.59], [-12.1, -1.58, 20.42], [-9.67, -2.76, 19.61], [-11.03, 4.06, 19.45]], "largest_force_eV_per_A": 0.024}, "run_times": ["structure search with the learned potential PET-MAD and D3 (204 atoms): 329 s on 16 vCPUs (AMD EPYC).", "r²SCAN+rVV10 relaxation of a slab in our DFT code, 5 runs (96 to 204 atoms): 57 to 629 s each on 16 vCPUs (AMD EPYC, Intel Xeon).", "r²SCAN+rVV10 single point of a slab in our DFT code, 2 runs (204 atoms): 238 to 302 s each on 60 vCPUs (Intel Xeon).", "r²SCAN+rVV10 single point of a slab in our DFT code, 3 runs (96 to 108 atoms): 50 to 271 s each on 16 vCPUs (AMD EPYC, Intel Xeon)."]}